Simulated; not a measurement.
{"formula": "KNaMnSi4O10", "space_group": "P-1", "property": "band gap", "method": {"name": "HSE06, without phonons or spin–orbit coupling", "program": "dft", "known_error": "We have no test on such salts of divalent manganese, and in our tests on ten ionic halides without moments, to which it gave 4 to 6 eV, HSE06 was 1.1 to 2.6 eV narrower than the measured band gap."}, "notes": ["Excitations within a partly filled d shell can absorb light far below this gap.", "Coordinates of k are in the reciprocal axes of the conventional cell.", "The remaining notes are on the crystal's structure and ground state.", "r²SCAN+U can choose the wrong magnetic order, or give one to a crystal that really has none."], "values": {"band_gap_eV": 4.18, "gap_type": "direct", "valence_top_at": "Γ", "conduction_bottom_at": "Γ", "least_direct_gap_eV": 4.18, "sizes_of_the_largest_moments_within_atomic_spheres_μB": {"Mn": 4.17}}, "structure": {"cell": {"a": 7, "b": 8.171, "c": 9.989, "alpha": 105.76, "beta": 99.28, "gamma": 114.69}, "sites": [["K", "2i", 0.1652, 0.2982, 0.491], ["Na", "2i", 0.1604, 0.6257, 0.9105], ["Mn", "2i", 0.3399, 0.3936, 0.0912], ["Si", "2i", 0.0633, 0.8619, 0.2323], ["Si", "2i", 0.2929, 0.677, 0.3695], ["Si", "2i", 0.3686, 0.1347, 0.7684], ["Si", "2i", 0.4622, 0.796, 0.7127], ["O", "2i", 0.0341, 0.2859, 0.9327], ["O", "2i", 0.109, 0.0753, 0.7065], ["O", "2i", 0.1258, 0.7661, 0.3452], ["O", "2i", 0.1939, 0.4619, 0.2561], ["O", "2i", 0.2775, 0.0712, 0.2678], ["O", "2i", 0.328, 0.6838, 0.5367], ["O", "2i", 0.3688, 0.941, 0.784], ["O", "2i", 0.4205, 0.6352, 0.7806], ["O", "2i", 0.4653, 0.1725, 0.6346], ["O", "2i", 0.4996, 0.3216, 0.9167]], "relaxed_in": "r²SCAN+U (U = 1.7 eV on Mn)", "starting_structure": "a measured one from the Crystallography Open Database"}, "ground_state": {"method": "r²SCAN+U", "program": "dft", "energy_above_hull_meV_per_atom": 0, "band_gap_eV": 3.19, "magnetic_order": "antiferromagnetic"}, "notes_on_the_results": {"notes": ["The valence bands are as high at the zone-boundary point k = (0, 0.5, 0), to within 0.01 eV."]}, "run_times": {"this_property": ["HSE06 single point with band energies (34 atoms, 18 k-points, bands at 6 k-points, spin-polarised): 3.0 min on 16 vCPUs (AMD EPYC)."]}}